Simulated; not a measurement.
{"pair": "B–Nb", "atomic_numbers": [5, 41], "series": ["Short-range repulsion between B and another atom", "Short-range repulsion between Nb and another atom"], "about": "The energy of two neutral atoms as they're pushed together, over that of the separate atoms in the same method. It sets how an ion scatters and slows in plasma etching, sputtering and implantation. Each value is that of the lowest electronic state found with the nuclei at rest. A real collision can be too fast to stay in that state, and can eject electrons, and in a solid the neighbours change the last few eV.", "method": "All-electron calculations in PySCF, spin-unrestricted, with scalar relativity (spin-free X2C), Gaussian nuclei, density fitting and no spin–orbit coupling. The basis is Dyall's uncontracted all-electron triple-zeta one, to which we added even-tempered diffuse functions, and d and f functions in its gaps. It has no counterpoise correction. Of the functionals, r²SCAN is the main one, and only ωB97M-V has a term for dispersion.", "search": "At each distance r²SCAN searched the spins and the numbers of filled σ, π, δ and φ orbitals, in the like double-zeta basis, with real orbitals and the symmetry C2v. It moved one electron at a time, tried the neighbouring distances' configurations and orbitals, and tried opposite spins on the two atoms. The other methods ranked up to twelve of its configurations within 2 eV of its lowest, in that basis. Its own lowest few and each of theirs were then run in the triple-zeta basis, where each method gives its lowest. They all start from r²SCAN's orbitals, so they can miss a state that it puts higher or lacks, as where Hartree–Fock would part the two spins further, or slide into another of the same symmetry. No solution's stability was tested, so one may be a saddle point, and too high. For each free atom, up to eight within 2 eV were run in every method. A d-block atom was also run from every high-spin filling of its s and d orbitals, and of their hybrids. Under about 100 eV, Hartree–Fock then made a like search of its own for the pair, and gives the lower of its two results. MP2 and CCSD(T) weren't run on that search's states.", "correlated_methods": "CCSD(T) is unrestricted MP2 in the triple-zeta basis, plus the difference between CCSD(T) and MP2 in the double-zeta one, without its highest empty orbitals. For the pair it's the lowest over the configurations that are lowest in r²SCAN, ωB97M-V or MP2. A run with an amplitude over 0.6 has broken down, and isn't counted, for the pair or for an atom. CCSD(T) also needs the same Hartree–Fock determinant in both bases. So under 100 eV it isn't given where a jump in the difference between their MP2 correlation energies suggests otherwise, as at about 0.2% of points. MP2 and CCSD(T) correlate the outer 36 of the 46 electrons, and are given only at distances where a gap still lies between those and the rest. In MP2 tests of four heavy pairs that freeze shallow shells, that raised the repulsion by up to 4% at 20 to 110 eV, and by up to 16% at a few eV.", "formulas": "ZBL, Kr–C and Molière aren't calculations of this pair. They're the general screened Coulomb formulas that simulators of sputtering and implantation use, with the last two on Firsov's screening length, as in SDTrimSP's manual (Mutzke et al., report IPP 2019-02).", "numerical_checks": "A sample of 89 pairs was searched again, about twice as widely. Atoms with open d shells are the hardest to search, and there is one such atom in 39 of those pairs, and two in 14. Of the sample's 1845 distances, the second search was over 0.05 eV lower at 5 (at worst by 0.08 eV, for Mg–La at 2.2 Å, or 4% of its energy of 2.11 eV), and the first at 4 (at worst by 0.12 eV, for Br–Zr at 2 Å, or 7.1% of its energy of -1.67 eV). At 24 test geometries of 12 pairs, a much finer grid, exact integrals on the same density, and dropping fewer nearly dependent functions each moved r²SCAN's repulsion by at most 0.004 eV, and at most 0.7%.", "lab_check": "This sort of pair hasn't been checked against measurements, which we have only for pairs of noble gases. Pairs of noble gases missed our check against 26 curves of 14 pairs, which were fitted to the scattering of fast beams between 1954 and 1974, and mostly come from one review (Leonas, Sov. Phys. Usp. 15, 266 (1973)). At the middles of those curves, from 0.4 to 78 eV, r²SCAN's closest approach is off by a mean 5.4% (the mark was 5%, the signed mean is +3.7% and the worst 13%), CCSD(T)'s by 5.4% and the ZBL formula's by 9.7%. In its changes between pairs, of a mean 0.61 Å, r²SCAN is off by 21% (the mark was a third), with the right sign in 219 of the 222 over 0.1 Å.", "free_atoms_in_r²SCAN": {"B": {"spin": 1, "highest_filled_level_eV": -4.58}, "Nb": {"spin": 5, "highest_filled_level_eV": -3.63}}, "energies_eV": [{"distance_Å": 0.125, "r²SCAN": 9543.7, "LDA": 9536.8, "PBE0": 9542.2, "ωB97M-V": 9543.7, "Hartree–Fock": 9548.6, "MP2": 9542.6, "CCSD(T)": 9543.7, "ZBL": 9744.6, "Kr–C": 9689.7, "Molière": 9277.3}, {"distance_Å": 0.15, "r²SCAN": 6891.2, "LDA": 6884.9, "PBE0": 6890.0, "ωB97M-V": 6891.2, "Hartree–Fock": 6895.9, "MP2": 6889.8, "CCSD(T)": 6890.9, "ZBL": 7076.9, "Kr–C": 7032.7, "Molière": 6744.5}, {"distance_Å": 0.2, "r²SCAN": 4022.4, "LDA": 4015.9, "PBE0": 4021.4, "ωB97M-V": 4022.5, "Hartree–Fock": 4028.0, "MP2": 4021.4, "CCSD(T)": 4022.6, "ZBL": 4100.9, "Kr–C": 4094.0, "Molière": 3952.0}, {"distance_Å": 0.25, "r²SCAN": 2611.8, "LDA": 2604.7, "PBE0": 2611.4, "ωB97M-V": 2612.6, "Hartree–Fock": 2620.3, "MP2": 2612.4, "CCSD(T)": 2613.8, "ZBL": 2579.0, "Kr–C": 2598.6, "Molière": 2544.5}, {"distance_Å": 0.3, "r²SCAN": 1767.0, "LDA": 1760.6, "PBE0": 1766.6, "ωB97M-V": 1767.4, "Hartree–Fock": 1774.7, "MP2": 1767.6, "CCSD(T)": 1768.6, "ZBL": 1713.1, "Kr–C": 1744.2, "Molière": 1746.8}, {"distance_Å": 0.35, "r²SCAN": 1215.9, "LDA": 1210.5, "PBE0": 1215.4, "ωB97M-V": 1215.9, "Hartree–Fock": 1221.9, "MP2": 1215.6, "CCSD(T)": 1216.5, "ZBL": 1184.8, "Kr–C": 1217.8, "Molière": 1255.4}, {"distance_Å": 0.4, "r²SCAN": 856.6, "LDA": 851.9, "PBE0": 856.3, "ωB97M-V": 856.6, "Hartree–Fock": 861.8, "MP2": 856.1, "CCSD(T)": 857.0, "ZBL": 845.6, "Kr–C": 875.7, "Molière": 932.9}, {"distance_Å": 0.45, "r²SCAN": 619.1, "LDA": 614.8, "PBE0": 618.8, "ωB97M-V": 619.1, "Hartree–Fock": 623.9, "MP2": 618.4, "CCSD(T)": 619.4, "ZBL": 619.0, "Kr–C": 644.6, "Molière": 710.6}, {"distance_Å": 0.5, "r²SCAN": 458.6, "LDA": 454.5, "PBE0": 458.3, "ωB97M-V": 458.6, "Hartree–Fock": 463.1, "MP2": 457.9, "CCSD(T)": 458.8, "ZBL": 462.8, "Kr–C": 483.6, "Molière": 551.5}, {"distance_Å": 0.6, "r²SCAN": 266.5, "LDA": 262.8, "PBE0": 266.3, "ωB97M-V": 266.5, "Hartree–Fock": 270.7, "MP2": 266.0, "CCSD(T)": 266.9, "ZBL": 272.0, "Kr–C": 285.1, "Molière": 345.8}, {"distance_Å": 0.7, "r²SCAN": 160.4, "LDA": 157.0, "PBE0": 160.1, "ωB97M-V": 160.2, "Hartree–Fock": 164.4, "MP2": 160.1, "CCSD(T)": 160.8, "ZBL": 168.3, "Kr–C": 176.5, "Molière": 224.8}, {"distance_Å": 0.8, "r²SCAN": 96.2, "LDA": 93.14, "PBE0": 95.85, "ωB97M-V": 95.89, "Hartree–Fock": 99.86, "MP2": 95.89, "CCSD(T)": 96.56, "ZBL": 108.1, "Kr–C": 113.5, "Molière": 149.8}, {"distance_Å": 0.9, "r²SCAN": 57.18, "LDA": 54.41, "PBE0": 56.82, "ωB97M-V": 56.77, "Hartree–Fock": 60.55, "MP2": 56.87, "CCSD(T)": 57.47, "ZBL": 71.6, "Kr–C": 75.13, "Molière": 101.5}, {"distance_Å": 1.0, "r²SCAN": 34.09, "LDA": 31.54, "PBE0": 33.71, "ωB97M-V": 33.6, "Hartree–Fock": 37.11, "MP2": 33.75, "CCSD(T)": 34.28, "ZBL": 48.53, "Kr–C": 50.93, "Molière": 69.74}, {"distance_Å": 1.1, "r²SCAN": 19.55, "LDA": 17.64, "PBE0": 19.4, "ωB97M-V": 19.26, "Hartree–Fock": 22.61, "MP2": 19.39, "CCSD(T)": 19.86, "ZBL": 33.54, "Kr–C": 35.17, "Molière": 48.41}, {"distance_Å": 1.2, "r²SCAN": 10.75, "LDA": 9.084, "PBE0": 10.65, "ωB97M-V": 10.47, "Hartree–Fock": 13.75, "MP2": 10.5, "CCSD(T)": 10.99, "ZBL": 23.58, "Kr–C": 24.65, "Molière": 33.88}, {"distance_Å": 1.3, "r²SCAN": 5.314, "LDA": 3.354, "PBE0": 5.128, "ωB97M-V": 4.619, "Hartree–Fock": 8.385, "MP2": 4.535, "CCSD(T)": 5.056, "ZBL": 16.82, "Kr–C": 17.48, "Molière": 23.88}, {"distance_Å": 1.4, "r²SCAN": 1.868, "LDA": -0.142, "PBE0": 1.593, "ωB97M-V": 1.096, "Hartree–Fock": 5.062, "MP2": 0.858, "CCSD(T)": 1.422, "ZBL": 12.16, "Kr–C": 12.52, "Molière": 16.94}, {"distance_Å": 1.5, "r²SCAN": -0.299, "LDA": -2.195, "PBE0": -0.471, "ωB97M-V": -0.946, "Hartree–Fock": 2.989, "MP2": -1.363, "CCSD(T)": -0.752, "ZBL": 8.902, "Kr–C": 9.036, "Molière": 12.07}, {"distance_Å": 1.6, "r²SCAN": -1.589, "LDA": -3.304, "PBE0": -1.575, "ωB97M-V": -2.023, "Hartree–Fock": 1.73, "MP2": -2.495, "CCSD(T)": -1.911, "ZBL": 6.59, "Kr–C": 6.564, "Molière": 8.643}], "closest_approach": {"about": "The turning point of a head-on collision with that energy in the centre-of-mass frame, by interpolating each method's energies.", "values": [{"energy_eV": 1, "distance_Å": {"r²SCAN": 1.434, "LDA": 1.361, "PBE0": 1.423, "ωB97M-V": 1.404, "MP2": 1.395, "CCSD(T)": 1.416, "ZBL": 2.316, "Kr–C": 2.218, "Molière": 2.27}, "formulas'_errors_in_%_of_r²SCAN's_distance": {"ZBL": 61.5, "Kr–C": 54.6, "Molière": 58.3}, "of_the_methods_but_Hartree–Fock": {"spread_in_%_of_r²SCAN's_distance": 5.1, "against_ZBL": "all stop the atoms closer together"}}, {"energy_eV": 3, "distance_Å": {"r²SCAN": 1.362, "LDA": 1.308, "PBE0": 1.354, "ωB97M-V": 1.34, "Hartree–Fock": 1.499, "MP2": 1.336, "CCSD(T)": 1.35, "ZBL": 1.88, "Kr–C": 1.852, "Molière": 1.924}, "formulas'_errors_in_%_of_r²SCAN's_distance": {"ZBL": 38.0, "Kr–C": 36.0, "Molière": 41.3}, "of_the_methods_but_Hartree–Fock": {"spread_in_%_of_r²SCAN's_distance": 3.9, "against_ZBL": "all stop the atoms closer together"}}, {"energy_eV": 10, "distance_Å": {"r²SCAN": 1.211, "LDA": 1.187, "PBE0": 1.21, "ωB97M-V": 1.207, "Hartree–Fock": 1.265, "MP2": 1.207, "CCSD(T)": 1.214, "ZBL": 1.462, "Kr–C": 1.469, "Molière": 1.556}, "formulas'_errors_in_%_of_r²SCAN's_distance": {"ZBL": 20.7, "Kr–C": 21.3, "Molière": 28.5}, "of_the_methods_but_Hartree–Fock": {"spread_in_%_of_r²SCAN's_distance": 2.2, "against_ZBL": "all stop the atoms closer together"}}, {"energy_eV": 30, "distance_Å": {"r²SCAN": 1.024, "LDA": 1.009, "PBE0": 1.022, "ωB97M-V": 1.021, "Hartree–Fock": 1.043, "MP2": 1.022, "CCSD(T)": 1.025, "ZBL": 1.131, "Kr–C": 1.144, "Molière": 1.235}, "formulas'_errors_in_%_of_r²SCAN's_distance": {"ZBL": 10.5, "Kr–C": 11.8, "Molière": 20.6}, "of_the_methods_but_Hartree–Fock": {"spread_in_%_of_r²SCAN's_distance": 1.6, "against_ZBL": "all stop the atoms closer together"}}, {"energy_eV": 100, "distance_Å": {"r²SCAN": 0.792, "LDA": 0.786, "PBE0": 0.792, "ωB97M-V": 0.792, "Hartree–Fock": 0.8, "MP2": 0.792, "CCSD(T)": 0.793, "ZBL": 0.818, "Kr–C": 0.83, "Molière": 0.904}, "formulas'_errors_in_%_of_r²SCAN's_distance": {"ZBL": 3.3, "Kr–C": 4.7, "Molière": 14.1}, "of_the_methods_but_Hartree–Fock": {"spread_in_%_of_r²SCAN's_distance": 0.8, "against_ZBL": "all stop the atoms closer together"}}, {"energy_eV": 300, "distance_Å": {"r²SCAN": 0.577, "LDA": 0.575, "PBE0": 0.577, "ωB97M-V": 0.577, "Hartree–Fock": 0.58, "MP2": 0.577, "CCSD(T)": 0.578, "ZBL": 0.581, "Kr–C": 0.59, "Molière": 0.632}, "formulas'_errors_in_%_of_r²SCAN's_distance": {"ZBL": 0.6, "Kr–C": 2.2, "Molière": 9.5}, "of_the_methods_but_Hartree–Fock": {"spread_in_%_of_r²SCAN's_distance": 0.4, "against_ZBL": "all stop the atoms closer together"}}, {"energy_eV": 1000, "distance_Å": {"r²SCAN": 0.3775, "LDA": 0.3768, "PBE0": 0.3774, "ωB97M-V": 0.3775, "Hartree–Fock": 0.3783, "MP2": 0.3774, "CCSD(T)": 0.3775, "ZBL": 0.3746, "Kr–C": 0.3794, "Molière": 0.3879}, "formulas'_errors_in_%_of_r²SCAN's_distance": {"ZBL": -0.8, "Kr–C": 0.5, "Molière": 2.8}, "of_the_methods_but_Hartree–Fock": {"spread_in_%_of_r²SCAN's_distance": 0.2, "against_ZBL": "all stop the atoms farther apart"}}, {"energy_eV": 3000, "distance_Å": {"r²SCAN": 0.2332, "LDA": 0.2329, "PBE0": 0.2332, "ωB97M-V": 0.2332, "Hartree–Fock": 0.2335, "MP2": 0.2332, "CCSD(T)": 0.2333, "ZBL": 0.2329, "Kr–C": 0.2334, "Molière": 0.2303}, "formulas'_errors_in_%_of_r²SCAN's_distance": {"ZBL": -0.1, "Kr–C": 0.1, "Molière": -1.2}, "of_the_methods_but_Hartree–Fock": {"spread_in_%_of_r²SCAN's_distance": 0.1, "against_ZBL": "they disagree on the sign"}}]}, "momentum_transfer_cross_section": {"about": "The classical scattering integral of 1 − cos θ over the impact area, at that energy in the centre-of-mass frame, by our own quadrature. A calculated curve counts only where it's positive, so the pair's attraction is left out. The nuclear stopping is the energy that the moving atom loses to one at rest, integrated over the impact area, and so is that area times half its loss in a head-on collision. It's for the elements' mean masses, and leaves out electronic stopping.", "values": [{"energy_eV": 100, "area_Å²": {"r²SCAN": 2.36, "LDA": 2.32, "PBE0": 2.35, "ωB97M-V": 2.35, "MP2": 2.36, "CCSD(T)": 2.36, "ZBL": 2.6, "Kr–C": 2.67, "Molière": 3.16}, "formulas'_errors_in_%_of_r²SCAN's_area": {"ZBL": 10.1, "Kr–C": 13.3, "Molière": 34.1}, "nuclear_stopping": {"B on Nb": {"energy_in_the_laboratory_eV": 112, "eV_Å²": {"r²SCAN": 49.1, "ZBL": 54.1}}, "Nb on B": {"energy_in_the_laboratory_eV": 959, "eV_Å²": {"r²SCAN": 422.0, "ZBL": 465.0}}}}, {"energy_eV": 300, "area_Å²": {"r²SCAN": 1.34, "LDA": 1.33, "PBE0": 1.34, "ωB97M-V": 1.34, "MP2": 1.34, "CCSD(T)": 1.34, "ZBL": 1.36, "Kr–C": 1.41, "Molière": 1.65}, "formulas'_errors_in_%_of_r²SCAN's_area": {"ZBL": 1.7, "Kr–C": 4.9, "Molière": 23.2}, "nuclear_stopping": {"B on Nb": {"energy_in_the_laboratory_eV": 335, "eV_Å²": {"r²SCAN": 83.8, "ZBL": 85.2}}, "Nb on B": {"energy_in_the_laboratory_eV": 2878, "eV_Å²": {"r²SCAN": 720.0, "ZBL": 732.0}}}}, {"energy_eV": 1000, "area_Å²": {"r²SCAN": 0.605, "LDA": 0.602, "PBE0": 0.605, "ωB97M-V": 0.605, "MP2": 0.605, "CCSD(T)": 0.605, "ZBL": 0.6, "Kr–C": 0.619, "Molière": 0.679}, "formulas'_errors_in_%_of_r²SCAN's_area": {"ZBL": -0.8, "Kr–C": 2.3, "Molière": 12.2}, "nuclear_stopping": {"B on Nb": {"energy_in_the_laboratory_eV": 1116, "eV_Å²": {"r²SCAN": 126.0, "ZBL": 125.0}}, "Nb on B": {"energy_in_the_laboratory_eV": 9594, "eV_Å²": {"r²SCAN": 1080.0, "ZBL": 1080.0}}}}, {"energy_eV": 3000, "area_Å²": {"r²SCAN": 0.256, "LDA": 0.255, "PBE0": 0.256, "ωB97M-V": 0.256, "MP2": 0.256, "CCSD(T)": 0.256, "ZBL": 0.251, "Kr–C": 0.255, "Molière": 0.257}, "formulas'_errors_in_%_of_r²SCAN's_area": {"ZBL": -2.1, "Kr–C": -0.5, "Molière": 0.5}, "nuclear_stopping": {"B on Nb": {"energy_in_the_laboratory_eV": 3349, "eV_Å²": {"r²SCAN": 160.0, "ZBL": 157.0}}, "Nb on B": {"energy_in_the_laboratory_eV": 28783, "eV_Å²": {"r²SCAN": 1380.0, "ZBL": 1350.0}}}}]}, "electronic_states": {"about": "In r²SCAN. The screening is the energy as a share of the bare nuclei's repulsion. The spin is the excess of electrons with one spin over those with the other, or 2S. Where S² is well over S(S + 1), the determinant mixes several spin states, and its spin needn't be the true ground state's. Other methods' spins are given where their lowest configuration's differs. A dipole is positive if the second atom's end is. The next configuration's energy is over the lowest's, and is given only where one that was run lies within 1 eV. It has to differ in its numbers of σ, π, δ or φ electrons, or of doubly filled orbitals.", "values": [{"distance_Å": 0.125, "screening": 0.404, "electrons": "19 σ, 20 π, 7 δ", "spin": 2, "S²": 2.0, "highest_filled_level_eV": -4.52, "dipole_D": 0.88, "starts_tried": 12}, {"distance_Å": 0.15, "screening": 0.35, "electrons": "19 σ, 20 π, 7 δ", "spin": 2, "S²": 2.0, "highest_filled_level_eV": -4.59, "dipole_D": 0.8, "next_configuration_eV": 0.56, "starts_tried": 13}, {"distance_Å": 0.2, "screening": 0.273, "electrons": "19 σ, 20 π, 7 δ", "spin": 2, "S²": 2.0, "highest_filled_level_eV": -4.7, "dipole_D": 0.79, "starts_tried": 13}, {"distance_Å": 0.25, "screening": 0.221, "electrons": "19 σ, 20 π, 7 δ", "spin": 2, "S²": 2.0, "highest_filled_level_eV": -4.27, "dipole_D": 0.88, "starts_tried": 17}, {"distance_Å": 0.3, "screening": 0.18, "electrons": "20 σ, 20 π, 6 δ", "spin": 2, "S²": 2.01, "highest_filled_level_eV": -4.15, "dipole_D": 1.12, "next_configuration_eV": 0.05, "starts_tried": 17}, {"distance_Å": 0.35, "screening": 0.144, "electrons": "20 σ, 20 π, 6 δ", "spin": 2, "S²": 2.01, "highest_filled_level_eV": -4.07, "dipole_D": 1.03, "next_configuration_eV": 0.86, "starts_tried": 17}, {"distance_Å": 0.4, "screening": 0.116, "electrons": "20 σ, 20 π, 6 δ", "spin": 2, "S²": 2.0, "highest_filled_level_eV": -4.29, "dipole_D": 1.23, "next_configuration_eV": 0.87, "starts_tried": 18}, {"distance_Å": 0.45, "screening": 0.0944, "electrons": "20 σ, 20 π, 6 δ", "spin": 2, "S²": 2.0, "highest_filled_level_eV": -3.86, "dipole_D": 1.52, "next_configuration_eV": 0.83, "starts_tried": 19}, {"distance_Å": 0.5, "screening": 0.0777, "electrons": "20 σ, 20 π, 6 δ", "spin": 2, "S²": 2.01, "highest_filled_level_eV": -3.44, "dipole_D": 1.83, "next_configuration_eV": 0.79, "starts_tried": 17}, {"distance_Å": 0.6, "screening": 0.0542, "electrons": "20 σ, 20 π, 6 δ", "spin": 2, "S²": 2.01, "highest_filled_level_eV": -2.92, "dipole_D": 2.49, "next_configuration_eV": 0.73, "starts_tried": 17}, {"distance_Å": 0.7, "screening": 0.038, "electrons": "20 σ, 20 π, 6 δ", "spin": 0, "S²": 1.0, "highest_filled_level_eV": -2.82, "dipole_D": 3.01, "spin_in_other_methods": {"LDA": 2, "PBE0": 2, "ωB97M-V": 2, "Hartree–Fock": 2, "MP2": 2, "CCSD(T)": 2}, "next_configuration_eV": 0.75, "starts_tried": 16}, {"distance_Å": 0.8, "screening": 0.0261, "electrons": "20 σ, 20 π, 6 δ", "spin": 0, "S²": 1.0, "highest_filled_level_eV": -2.81, "dipole_D": 3.46, "spin_in_other_methods": {"LDA": 2, "PBE0": 2, "ωB97M-V": 2, "Hartree–Fock": 2, "MP2": 2, "CCSD(T)": 2}, "next_configuration_eV": 0.75, "starts_tried": 16}, {"distance_Å": 0.9, "screening": 0.0174, "electrons": "20 σ, 20 π, 6 δ", "spin": 0, "S²": 1.0, "highest_filled_level_eV": -2.9, "dipole_D": 3.88, "spin_in_other_methods": {"LDA": 2, "PBE0": 2, "ωB97M-V": 2, "Hartree–Fock": 2, "MP2": 2, "CCSD(T)": 2}, "next_configuration_eV": 0.75, "starts_tried": 15}, {"distance_Å": 1.0, "screening": 0.0115, "electrons": "20 σ, 20 π, 6 δ", "spin": 2, "S²": 2.06, "highest_filled_level_eV": -2.98, "dipole_D": 4.34, "next_configuration_eV": 0.06, "starts_tried": 18}, {"distance_Å": 1.1, "screening": 0.00729, "electrons": "21 σ, 20 π, 5 δ", "spin": 2, "S²": 2.03, "highest_filled_level_eV": -4.1, "dipole_D": 3.32, "starts_tried": 16}, {"distance_Å": 1.2, "screening": 0.00437, "electrons": "21 σ, 20 π, 5 δ", "spin": 2, "S²": 2.03, "highest_filled_level_eV": -4.05, "dipole_D": 4.31, "spin_in_other_methods": {"ωB97M-V": 0, "MP2": 0, "CCSD(T)": 0}, "next_configuration_eV": 0.77, "starts_tried": 15}, {"distance_Å": 1.3, "screening": 0.00234, "electrons": "21 σ, 20 π, 5 δ", "spin": 2, "S²": 2.03, "highest_filled_level_eV": -3.99, "dipole_D": 4.7, "spin_in_other_methods": {"LDA": 0, "PBE0": 0, "ωB97M-V": 0, "MP2": 0, "CCSD(T)": 0}, "next_configuration_eV": 0.33, "starts_tried": 19}, {"distance_Å": 1.4, "screening": 0.000886, "electrons": "21 σ, 20 π, 5 δ", "spin": 2, "S²": 2.02, "highest_filled_level_eV": -3.9, "dipole_D": 4.82, "spin_in_other_methods": {"LDA": 0, "PBE0": 0, "ωB97M-V": 0, "MP2": 0, "CCSD(T)": 0}, "next_configuration_eV": 0.21, "starts_tried": 19}, {"distance_Å": 1.5, "screening": -0.000152, "electrons": "21 σ, 20 π, 5 δ", "spin": 2, "S²": 2.01, "highest_filled_level_eV": -3.85, "dipole_D": 4.91, "spin_in_other_methods": {"LDA": 0, "PBE0": 0, "ωB97M-V": 0, "MP2": 0, "CCSD(T)": 0}, "next_configuration_eV": 0.28, "starts_tried": 21}, {"distance_Å": 1.6, "screening": -0.000861, "electrons": "21 σ, 20 π, 5 δ", "spin": 2, "S²": 2.01, "highest_filled_level_eV": -3.87, "dipole_D": 5.06, "spin_in_other_methods": {"LDA": 0, "ωB97M-V": 0, "MP2": 0, "CCSD(T)": 0}, "next_configuration_eV": 0.37, "starts_tried": 21}]}, "convergence_with_the_basis": [{"distance_Å": 0.25, "r²SCAN_eV": {"double_zeta": 2618.5, "triple_zeta": 2611.8, "quadruple_zeta": 2610.7}, "triple_over_quadruple_in_%": 0.0}, {"distance_Å": 0.6, "r²SCAN_eV": {"double_zeta": 268.0, "triple_zeta": 266.5, "quadruple_zeta": 266.2}, "triple_over_quadruple_in_%": 0.1}, {"distance_Å": 1.0, "r²SCAN_eV": {"double_zeta": 34.7, "triple_zeta": 34.09, "quadruple_zeta": 33.95}, "triple_over_quadruple_in_%": 0.4}, {"distance_Å": 1.4, "r²SCAN_eV": {"double_zeta": 2.092, "triple_zeta": 1.868, "quadruple_zeta": 1.829}, "triple_over_quadruple_in_%": 2.1}], "against_VASP": {"about": "How close VASP's PAW files can come. These are other runs than those above: r²SCAN without spin and with Fermi smearing of 0.3 eV, for the pair and its atoms, so that both codes treat spin and occupations alike. The values are free energies. VASP had its PBE-made files, a cubic box of 11 Å and the stated cutoff. Its error is against PySCF with all electrons, and includes those of its frozen cores, its overlapping spheres, its cutoff and its box, and that of PySCF's basis. The box's reached 3.5% in tests with Cs, at 3 eV. VASP's error is given as a percentage only where the all-electron repulsion is over 3 eV. A null is a run that didn't converge or finish, as VASP's may not where its spheres overlap far.", "values": [{"distance_Å": 0.7, "all_electrons_eV": 158.8, "VASP_eV": {"B and Nb_pv at 400 eV": 151.7, "B and Nb_sv at 400 eV": 141.1, "B_h_GW and Nb_sv_GW at 900 eV": 156.1}, "error_in_%": {"B and Nb_pv at 400 eV": -4.5, "B and Nb_sv at 400 eV": -11.1, "B_h_GW and Nb_sv_GW at 900 eV": -1.7}}, {"distance_Å": 0.8, "all_electrons_eV": 94.55, "VASP_eV": {"B and Nb_pv at 400 eV": 97.08, "B and Nb_sv at 400 eV": 90.29, "B_h_GW and Nb_sv_GW at 900 eV": 93.69}, "error_in_%": {"B and Nb_pv at 400 eV": 2.7, "B and Nb_sv at 400 eV": -4.5, "B_h_GW and Nb_sv_GW at 900 eV": -0.9}}, {"distance_Å": 0.9, "all_electrons_eV": 55.49, "VASP_eV": {"B and Nb_pv at 400 eV": 60.76, "B and Nb_sv at 400 eV": 55.63, "B_h_GW and Nb_sv_GW at 900 eV": 55.35}, "error_in_%": {"B and Nb_pv at 400 eV": 9.5, "B and Nb_sv at 400 eV": 0.3, "B_h_GW and Nb_sv_GW at 900 eV": -0.2}}, {"distance_Å": 1.0, "all_electrons_eV": 32.26, "VASP_eV": {"B and Nb_pv at 400 eV": 36.83, "B and Nb_sv at 400 eV": 32.91, "B_h_GW and Nb_sv_GW at 900 eV": 32.25}, "error_in_%": {"B and Nb_pv at 400 eV": 14.2, "B and Nb_sv at 400 eV": 2.0, "B_h_GW and Nb_sv_GW at 900 eV": 0.0}}, {"distance_Å": 1.1, "all_electrons_eV": 18.11, "VASP_eV": {"B and Nb_pv at 400 eV": 21.24, "B and Nb_sv at 400 eV": 18.38, "B_h_GW and Nb_sv_GW at 900 eV": 18.09}, "error_in_%": {"B and Nb_pv at 400 eV": 17.3, "B and Nb_sv at 400 eV": 1.5, "B_h_GW and Nb_sv_GW at 900 eV": -0.1}}, {"distance_Å": 1.2, "all_electrons_eV": 9.126, "VASP_eV": {"B and Nb_pv at 400 eV": 11.2, "B and Nb_sv at 400 eV": 9.189, "B_h_GW and Nb_sv_GW at 900 eV": 9.116}, "error_in_%": {"B and Nb_pv at 400 eV": 22.7, "B and Nb_sv at 400 eV": 0.7, "B_h_GW and Nb_sv_GW at 900 eV": -0.1}}, {"distance_Å": 1.3, "all_electrons_eV": 3.428, "VASP_eV": {"B and Nb_pv at 400 eV": 4.802, "B and Nb_sv at 400 eV": 3.443, "B_h_GW and Nb_sv_GW at 900 eV": 3.412}, "error_in_%": {"B and Nb_pv at 400 eV": 40.1, "B and Nb_sv at 400 eV": 0.5, "B_h_GW and Nb_sv_GW at 900 eV": -0.5}}, {"distance_Å": 1.4, "all_electrons_eV": -0.128, "VASP_eV": {"B and Nb_pv at 400 eV": 0.762, "B and Nb_sv at 400 eV": -0.113, "B_h_GW and Nb_sv_GW at 900 eV": -0.149}}, {"distance_Å": 1.5, "all_electrons_eV": -2.287, "VASP_eV": {"B and Nb_pv at 400 eV": -1.743, "B and Nb_sv at 400 eV": -2.27, "B_h_GW and Nb_sv_GW at 900 eV": -2.306}}, {"distance_Å": 1.6, "all_electrons_eV": -3.534, "VASP_eV": {"B and Nb_pv at 400 eV": -3.216, "B and Nb_sv at 400 eV": -3.518, "B_h_GW and Nb_sv_GW at 900 eV": -3.547}}, {"distance_Å": 1.8, "all_electrons_eV": -4.442, "VASP_eV": {"B and Nb_pv at 400 eV": -4.32, "B and Nb_sv at 400 eV": -4.431, "B_h_GW and Nb_sv_GW at 900 eV": -4.444}}]}, "run_times": ["a free atom's levels in PySCF, in r²SCAN and then Hartree–Fock, to choose its frozen core, 2 runs (1 atoms): 2 to 13 s each on 16 vCPUs (AMD EPYC).", "all-electron runs of a free atom in PySCF: a search of its configurations in r²SCAN, and then LDA, PBE0, ωB97M-V, Hartree–Fock, MP2 and CCSD(T), 2 runs (1 atoms): 6 to 659 s each on 16 vCPUs (AMD EPYC).", "all-electron runs of the pair at each distance in PySCF: a search of its configurations in r²SCAN, and then LDA, PBE0, ωB97M-V, Hartree–Fock, MP2 and CCSD(T) (2 atoms): 3,397 s on 32 vCPUs (AMD EPYC).", "a search of the pair's configurations, in all-electron Hartree–Fock in PySCF (2 atoms): 689 s on 16 vCPUs (AMD EPYC).", "all-electron runs of a free atom in PySCF, from each high-spin filling of its s and d orbitals: r²SCAN, LDA, PBE0, ωB97M-V, Hartree–Fock, MP2 and CCSD(T) (1 atoms): 623 s on 16 vCPUs (AMD EPYC).", "all-electron r²SCAN single points without spin in PySCF, of the pair and its atoms (2 atoms): 82 s on 16 vCPUs (Intel Xeon)."]}